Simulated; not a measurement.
{"film": "amorphous Ga–Zn oxide (Ga:Zn = 1:2)", "defect": "a doubly ionised oxygen vacancy", "series": "Oxygen vacancies in whole cells of amorphous In–Ga–Zn oxides, from film to film", "method": "Plane-wave PAW DFT in our DFT code, at the one k-point (¼, ¼, ¼) and at the film's own fixed lattice. r²SCAN found the structures, with the middle of a smooth cutoff at 330 eV in the searches and then at 540 eV. HSE06, DD-PBE0 and HISS are single points at those structures, at 510 eV. DD-PBE0 has 1/ε∞ = 0.302 of exact exchange, by the film's calculated ε∞, and HISS is a double range-separated hybrid. An even number of electrons was relaxed without spin, and then tested for a lower magnetic state in r²SCAN, but not in the hybrids. \"HSE06, relaxed\" has each structure converged again in HSE06. The search alone was at the k-point (½, ½, ½). A site is named by the metals about its O in the perfect film. A vacancy's site is the O's place that is left over when all O are matched to those by the least movement. The vacancy was relaxed at every O, and again with each near O halfway into it. Further starts came from a learned potential, which relaxed nine hard shakes at every O, and annealed the 16 lowest sites for 16 ps at up to 900 K. The neutral vacancy was relaxed at every O and about the lowest ionised forms, with metals drawn together, but had no anneal of its own, which may raise the level. A neutral form counts only if it keeps its electrons, though one that gives them to the conduction band may lie lower. A minimum or a hop wasn't kept if its atoms that move over 0.5 Å (16 or more, for a neutral form) form a chain across the cell, and so join their own images. A glass can relax for good when it's disturbed. So at low or limiting minima the defect was undone and the film relaxed, and any gain of over 0.05 eV was added back there, and at each minimum that is nearer to that film than to the first. That test can miss a gain, so a low site may still owe some of its depth to one. It can also find a gain that a form hadn't taken, which puts that form too high. A vacancy's O was put back in its own place and in other holes, 24 of them for the lowest sites. Hops between those minima were then tried in rounds, the likeliest to carry the flow first, by nudged elastic bands, and each saddle was converged and relaxed down both sides. It gets the lesser of their gains, and lies no lower than either. A converged elastic band also joins its own ends, at its top, and a low one that failed to was run longer, with twice the images. A band can step over a narrow saddle or a gain, or pass through a minimum or a hop that spans the cell, and so may join its ends too low. A minimum's chain across the cell was counted from the first film. But once the search had ended, up to two refused minima of charge +2 were tested further, if they lay over 0.05 eV under the lowest and had no chain as counted from a film that had relaxed for good. Each was kept if it stayed that low after more tests for a gain, and also after allowing for its change against plain vacancies in a cell four times as large. A gain that those tests found was also added back at any kept minimum that is nearer to its film than to every earlier one. The long-range barrier is the top of the lowest way that was found from a site to its own periodic image, over the cell's lowest site, without the zero-point energy. The diffusivity D is that of one defect in equilibrium on the whole periodic network, as the mean of three axes. The search aims at the lowest way in any direction, so D is often that of one channel, which repeats from cell to cell. Rates are from harmonic transition-state theory with quantum modes and no thermal expansion, times Skodje and Truhlar's tunnelling factor for a parabolic barrier. A prefactor is one saddle's rate divided by exp(−barrier/kT), so it includes the zero-point energy, which the barrier leaves out. Every method's rate has r²SCAN's prefactor, in which any other mode within 15 cm⁻¹ of zero counts as 15. The modes are the whole cell's, at the search's settings. A site's share of the time includes its vibrations' free energy, and a rate from the lowest site counts only for that site's share. Only the sites and saddles that matter most were converged at 540 eV, and have their own hybrids and modes. The rest keep the search's energies, moved as those moved on average, though a hybrid can reorder them by a few tenths of an eV. A linear fit of ours, of the hybrids' energies to interatomic distances, then picked any further minima of charge +2 that a hybrid might put under the lowest, and up to three of those were converged too. One was passed over if it lay in another relaxed film, or if its own or a neighbour's undoing showed a gain in r²SCAN, or by that fit one of over half its depth in a hybrid. No value is the fit's. It also picked saddles to converge, where their assumed heights made a hybrid's way across seem too low or too high. A step's free energy is never taken as lower than that of either end. Where unconverged minima more than halved D in that way, the weightiest were converged too. A missed hop would make D too low, and a missed deeper site too high. A real film also has rarer and deeper sites than one cell, and other defects that trap, so fewer defects should move more slowly there. A formation energy has the Fermi level at the same method's conduction edge, with the atoms at rest, counts O from ½O₂ and H from ½H₂, and has Kumagai and Oba's correction for a charge's images, as the mean over the cell's converged structures at that charge. The level is the Fermi level at which the lowest forms that were found at the two charges tie, wherever they lie in the cell. It's counted from that edge, so one in the gap is negative. D is the vacancy's, as the net flow of O that it carries, and not a tracer's. D at the edge is for the Fermi level at the conduction edge, if the ionised vacancy freely becomes the cell's lowest neutral one, which is assumed not to move. That one's hops would raise it, and a lower neutral form would lower it. It leaves out the charge +1, and the change in vibrations between those two. In, Ga and Zn count as bonded to O within 2.65, 2.35 and 2.5 Å, and to H within 2.45, 2.2 and 2.25. A bond to O is broken or made if it passes that by 0.15 Å on both sides. Each quantity is over those cells that have it. Without the gains that were added back, r²SCAN's mean barrier in the search would be 1.77 eV and not 1.47.", "film's_making": "The film is modelled by 7 cubic, periodic and stoichiometric cells of 156 atoms, with no surface and no hydrogen of their own. A learned potential cooled each from a melt, at 30 K/ps from 1,900 to 700 K, at no pressure. Most compositions were cooled more slowly, but those like this one then tend to crystallise. 1 more of this film's cells was dropped for beginning to crystallise. r²SCAN relaxed the cells to zero pressure, though a cube keeps a shear stress of about 1 GPa, and aged them: it put a vacancy (neutral, and +2) or a proton at each O, or a hydride beside each metal atom, relaxed, undid that and relaxed again, and kept any form that was over 0.04 eV lower with no O–O or metal–metal bond. A wider search can still find lower ones. A sputtered or ALD film isn't made so, and its structure may differ.", "known_errors": {"sites": "In six cells of different compositions, r²SCAN's search for the ionised vacancy went on with more starts at every O, about 65% more hops and a longer anneal at 1,000 K, which lowered the lowest site in two, by 0.05 and 0.15 eV (2 and 10% of the long-range barrier). None of those cells was of lowered density. A minimum that is nearer to several relaxed films than to the first takes the greatest of their gains, which may be too much. At the search's own sites every method takes r²SCAN's gain, which the lowest has in about a third of the cells. Some of a site's depth in a hybrid may be a gain of the film's that r²SCAN lacks. The remaining tests were of defects at single sites in such films. Forms in five compositions were relaxed again in cells eight times as large, in r²SCAN at the lower cutoff and with no new search. Some bare vacancies then gave their electrons to the band, and fell by 0.4 to 1.5 eV (30% of r²SCAN's gap or more), so the small cell can hold forms that a film wouldn't. They were all three neutral ones whose filled level lay within 0.3 eV of the conduction edge, three of 13 from there to 0.7, and seven of nine at +1 within 0.6, but none of 13 deeper forms. With electrons kept at the defect, 39 levels moved by 0.05 eV (root mean square; 4% of that gap), and 81 formation energies by 0.06, but 20 others, in which more than five atoms move over 0.5 Å, by 0.18 (15%). At the same structures, 16 r²SCAN levels differed in VASP by 0.04 eV, and 40 formation energies by 0.07 (root mean squares; 3 and 5% of the gap). From each method's conduction edge, 29 levels lay on average 0.57 eV higher in r²SCAN than in the RPA with G₀W₀'s edge, and 0.40 higher in HSE06 (19 and 14% of G₀W₀'s gap). DD-PBE0's and HISS's differed from the RPA's by 2 and 5% of it (root mean squares), though their gaps are 17% wider.", "diffusion": "An ionised vacancy's change fills much of so small a cell, so one cell's figures are rough. In six cells of different compositions, r²SCAN's search went on with more starts at every O, about 65% more hops and a longer anneal at 1,000 K. That found a lower way across in three, by 0.10 to 0.32 eV, and moved the barrier by 0.13 eV (root mean square; 9%) and D at 300 °C by 0.9 of a decade. In 12 cells the lowest site and the two weightiest saddles were converged again in a cell eight times as large, in r²SCAN at the lower cutoff and with no new search. The heights of 19 saddles moved by 0.27 eV (root mean square; 19% of the mean barrier), and by up to 0.8, while 5 didn't converge. None of those cells was of lowered density. A minimum that is nearer to several relaxed films than to the first takes the greatest of their gains, which may be too much. At the search's own sites every method takes r²SCAN's gain, which the lowest has in about a third of the cells. Some of a site's depth in a hybrid may be a gain of the film's that r²SCAN lacks. The remaining tests were of single hops in such films. At the full cutoff and with opposite finite differences, 12 hops' r²SCAN prefactors moved by 0.08 of a decade (root mean square; 20%), but the harmonic approximation itself wasn't tested. At the same structures, 31 r²SCAN barriers differed in VASP by 0.05 eV (root mean square; 6%). Against the RPA at the same structures, 36 barriers of defects with H were on average 12% lower in r²SCAN, and 7 to 8% in HSE06 and DD-PBE0, while HISS's scattered by 12%. For 24 of bare vacancies, the root mean square difference was 5% in HSE06 and DD-PBE0, 10% in r²SCAN and 14% in HISS."}, "lab_check": {"sites": "We found no measured thermodynamic level or formation energy of this defect in an amorphous film, so those and their trends with composition are unchecked. In crystalline ZnO, each method makes the vacancy deep, with no stable +1 charge, as is observed. Its filled level's depth there was 32% (1.0 eV) less than its absorption peak's energy in HSE06, which misses our bar of 0.8 eV, and 9 to 11% less in DD-PBE0 and HISS. With no bar set, 53 neutral vacancies' filled levels in amorphous InGaZnO₄ were compared with the mean optical depths of states in two sorts of transistor, which were put down to vacancies only by comparison with DFT. On average HSE06's were 17 and 31% too shallow, DD-PBE0's 36 and 13% too deep, and HISS's within 15%. HSE06's gap of amorphous InGaZnO₄ is 21% under measured ones, and DD-PBE0's and HISS's are 8 to 9% over.", "diffusion": "We found no measured barrier or rate that is known to be this defect's, so these values are unchecked. Models of films' anneals and transistors' drift that were built on like calculations have missed their tests against measurements."}, "density_g/cm³": 5.14, "cells": 7, "the level (+2/0) between a cell's lowest forms, from the conduction edge, in eV": {"cells": 7, "mean": {"r²SCAN": 0.08, "HSE06": -0.14, "DD-PBE0": -0.62, "HISS": -0.42, "HSE06, relaxed": -0.16}, "standard_deviation": {"r²SCAN": 0.16, "HSE06": 0.17, "DD-PBE0": 0.19, "HISS": 0.24, "HSE06, relaxed": 0.17}, "least": {"r²SCAN": -0.12, "HSE06": -0.39, "DD-PBE0": -0.91, "HISS": -0.77, "HSE06, relaxed": -0.41}, "most": {"r²SCAN": 0.34, "HSE06": 0.14, "DD-PBE0": -0.3, "HISS": -0.02, "HSE06, relaxed": 0.13}}, "a cell's lowest formation energy at charge +2, with the Fermi level at the conduction edge, in eV": {"cells": 7, "mean": {"r²SCAN": 2.81, "HSE06": 3.1, "DD-PBE0": 4.16, "HISS": 4.03, "HSE06, relaxed": 3.13}, "standard_deviation": {"r²SCAN": 0.25, "HSE06": 0.29, "DD-PBE0": 0.33, "HISS": 0.4, "HSE06, relaxed": 0.29}, "least": {"r²SCAN": 2.5, "HSE06": 2.7, "DD-PBE0": 3.71, "HISS": 3.47, "HSE06, relaxed": 2.73}, "most": {"r²SCAN": 3.16, "HSE06": 3.57, "DD-PBE0": 4.68, "HISS": 4.68, "HSE06, relaxed": 3.59}}, "a cell's lowest formation energy at charge 0, with the Fermi level at the conduction edge, in eV": {"cells": 7, "mean": {"r²SCAN": 2.96, "HSE06": 2.82, "DD-PBE0": 2.93, "HISS": 3.2, "HSE06, relaxed": 2.82}, "standard_deviation": {"r²SCAN": 0.11, "HSE06": 0.1, "DD-PBE0": 0.11, "HISS": 0.17, "HSE06, relaxed": 0.1}, "least": {"r²SCAN": 2.83, "HSE06": 2.71, "DD-PBE0": 2.81, "HISS": 3.01, "HSE06, relaxed": 2.7}, "most": {"r²SCAN": 3.17, "HSE06": 2.98, "DD-PBE0": 3.1, "HISS": 3.44, "HSE06, relaxed": 2.98}}, "the long-range barrier at charge +2, in eV": {"cells": 7, "mean": {"r²SCAN": 1.47, "HSE06": 1.55, "DD-PBE0": 1.57, "HISS": 1.64, "HSE06, relaxed": 1.55}, "standard_deviation": {"r²SCAN": 0.25, "HSE06": 0.25, "DD-PBE0": 0.26, "HISS": 0.33, "HSE06, relaxed": 0.25}, "least": {"r²SCAN": 1.18, "HSE06": 1.16, "DD-PBE0": 1.16, "HISS": 1.18, "HSE06, relaxed": 1.16}, "most": {"r²SCAN": 1.85, "HSE06": 1.88, "DD-PBE0": 1.9, "HISS": 2.05, "HSE06, relaxed": 1.89}}, "D's activation energy from 100 to 400 °C, in eV": {"cells": 7, "mean": {"r²SCAN": 1.45, "HSE06": 1.53, "DD-PBE0": 1.55, "HISS": 1.6, "HSE06, relaxed": 1.53}, "standard_deviation": {"r²SCAN": 0.3, "HSE06": 0.31, "DD-PBE0": 0.31, "HISS": 0.35, "HSE06, relaxed": 0.31}, "least": {"r²SCAN": 1.12, "HSE06": 1.09, "DD-PBE0": 1.08, "HISS": 1.1, "HSE06, relaxed": 1.09}, "most": {"r²SCAN": 1.93, "HSE06": 1.97, "DD-PBE0": 1.97, "HISS": 2.04, "HSE06, relaxed": 1.97}}, "the formation energy at charge +2 at the top of the lowest way of hops across a cell, with the Fermi level at the conduction edge, in eV": {"cells": 7, "mean": {"r²SCAN": 4.28, "HSE06": 4.65, "DD-PBE0": 5.73, "HISS": 5.67, "HSE06, relaxed": 4.68}, "standard_deviation": {"r²SCAN": 0.16, "HSE06": 0.16, "DD-PBE0": 0.17, "HISS": 0.23, "HSE06, relaxed": 0.16}, "least": {"r²SCAN": 4.08, "HSE06": 4.49, "DD-PBE0": 5.53, "HISS": 5.46, "HSE06, relaxed": 4.52}, "most": {"r²SCAN": 4.5, "HSE06": 4.86, "DD-PBE0": 5.97, "HISS": 5.99, "HSE06, relaxed": 4.88}}, "log10 of D, in cm²/s, at 100 °C": {"cells": 7, "mean": {"r²SCAN": -20.5, "HSE06": -21.5, "DD-PBE0": -21.9, "HISS": -22.7, "HSE06, relaxed": -21.5}, "standard_deviation": {"r²SCAN": 3.8, "HSE06": 3.9, "DD-PBE0": 4.1, "HISS": 4.5, "HSE06, relaxed": 3.9}}, "log10 of D, in cm²/s, at 200 °C": {"cells": 7, "mean": {"r²SCAN": -16.4, "HSE06": -17.1, "DD-PBE0": -17.4, "HISS": -18.1, "HSE06, relaxed": -17.1}, "standard_deviation": {"r²SCAN": 3.0, "HSE06": 3.1, "DD-PBE0": 3.3, "HISS": 3.5, "HSE06, relaxed": 3.1}}, "log10 of D, in cm²/s, at 300 °C": {"cells": 7, "mean": {"r²SCAN": -13.7, "HSE06": -14.3, "DD-PBE0": -14.6, "HISS": -15.1, "HSE06, relaxed": -14.3}, "standard_deviation": {"r²SCAN": 2.5, "HSE06": 2.6, "DD-PBE0": 2.7, "HISS": 2.9, "HSE06, relaxed": 2.6}}, "log10 of D, in cm²/s, at 400 °C": {"cells": 7, "mean": {"r²SCAN": -11.8, "HSE06": -12.3, "DD-PBE0": -12.6, "HISS": -13.0, "HSE06, relaxed": -12.3}, "standard_deviation": {"r²SCAN": 2.1, "HSE06": 2.2, "DD-PBE0": 2.3, "HISS": 2.5, "HSE06, relaxed": 2.2}}, "log10 of D at the edge, in cm²/s, at 100 °C": {"cells": 7, "mean": {"r²SCAN": -21.4, "HSE06": -25.6, "DD-PBE0": -38.1, "HISS": -33.7, "HSE06, relaxed": -26.0}, "standard_deviation": {"r²SCAN": 3.1, "HSE06": 2.4, "DD-PBE0": 2.6, "HISS": 3.2, "HSE06, relaxed": 2.2}}, "log10 of D at the edge, in cm²/s, at 200 °C": {"cells": 7, "mean": {"HSE06": -20.2, "DD-PBE0": -30.1, "HISS": -26.6, "HSE06, relaxed": -20.5}, "standard_deviation": {"r²SCAN": 2.5, "HSE06": 2.0, "DD-PBE0": 2.1, "HISS": 2.4, "HSE06, relaxed": 1.9}}, "log10 of D at the edge, in cm²/s, at 300 °C": {"cells": 7, "mean": {"r²SCAN": -14.2}, "standard_deviation": {"r²SCAN": 2.1, "HSE06": 1.7, "DD-PBE0": 1.8, "HISS": 2.0, "HSE06, relaxed": 1.7}}, "log10 of D at the edge, in cm²/s, at 400 °C": {"cells": 7, "mean": {"r²SCAN": -12.2, "HSE06": -14.3, "DD-PBE0": -21.1, "HISS": -18.8, "HSE06, relaxed": -14.5}, "standard_deviation": {"r²SCAN": 1.8, "HSE06": 1.5, "DD-PBE0": 1.7, "HISS": 1.7, "HSE06, relaxed": 1.5}}, "r²SCAN's_energy_at_charge_+2_after_a_plain_relaxation,_over_its_cell's_mean,_by_the_metals_about_the_O_eV": {"Zn3": "-0.38, with a standard deviation of 0.43 over 14 sites", "Zn4": "-0.29, with a standard deviation of 0.56 over 77 sites", "GaZn2": "-0.13, with a standard deviation of 0.76 over 149 sites", "Ga2Zn2": "-0.08, with a standard deviation of 0.78 over 48 sites", "GaZn3": "0.03, with a standard deviation of 0.74 over 165 sites", "Ga3": "0.15, with a standard deviation of 0.89 over 17 sites", "Ga2Zn": "0.42, with a standard deviation of 0.93 over 105 sites"}}